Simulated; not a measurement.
{"formula": "C2H8AuClN4S2", "space_group": "C2/c", "property": "Bader charges", "method": {"name": "r²SCAN+rVV10, with Bader's analysis of the density", "program": "our DFT code", "known_error": "In our tests on over 100 crystals, our DFT code's and VASP's mean charges of an element differed by 0.01 e in the median, and by about 0.3 e at most, in perchlorates, where our DFT code's match a calculation with all the electrons."}, "notes": ["A Bader charge is not an oxidation state: in a salt it's usually smaller, and in an alloy it also counts how the atoms share the space.", "Our own script averages the atoms' charges, and gives any maximum of the density on a bond between two like atoms of a non-metal or metalloid to those atoms.", "The values leave out spin–orbit coupling.", "The remaining notes are on the crystal's structure and ground state.", "In a crystal of molecules, the gap in r²SCAN+rVV10 was typically 35 to 45% narrower than by G₀W₀ in our tests.", "With spin–orbit coupling a gap in r²SCAN+rVV10 is usually too narrow, so it needn't be nearer the real one than the gap without."], "caution": "The crystal's structure or ground state is in some doubt; see the notes after the results.", "structure": {"cell": {"a": 8.445, "b": 15.812, "c": 6.573, "beta": 100.18}, "sites": [["Au", "4a", 0, 0, 0], ["C", "8f", 0.2518, 0.3618, 0.2778], ["N", "8f", 0.1766, 0.4304, 0.1943], ["N", "8f", 0.2059, 0.2867, 0.1987], ["H", "8f", 0.0984, 0.4248, 0.0575], ["H", "8f", 0.1138, 0.2817, 0.0772], ["H", "8f", 0.2071, 0.4883, 0.2525], ["H", "8f", 0.229, 0.2656, 0.7524], ["S", "8f", 0.0969, 0.1355, 0.5085], ["Cl", "4e", 0, 0.6331, 0.25]], "relaxed_in": "r²SCAN+rVV10", "starting_structure": "a measured one from the Crystallography Open Database"}, "values": {"mean_charges_e": {"Au": 0.11, "C": 1.07, "N": -1.3, "H": 0.48, "S": -0.03, "Cl": -0.79}, "mean_basin_volumes_Å3": {"Au": 26.7, "C": 6.4, "N": 15.7, "H": 3.2, "S": 26.2, "Cl": 35.4}}, "ground_state": {"method": "r²SCAN+rVV10", "program": "our DFT code", "energy_above_hull_meV_per_atom": 54, "magnetic_order": "none"}, "notes_on_the_results": {"notes": ["The remaining notes are on the crystal's structure and ground state.", "Its cell's c ends 8% shorter than in the measured structure from which it began. The calculation leaves out thermal and zero-point expansion."]}, "run_times": {"this_property": ["Our DFT code, r²SCAN+rVV10 single point with Bader charges (36 atoms, 96 k-points): 21 s on 16 vCPUs (AMD EPYC)."]}}